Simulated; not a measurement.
{"formula": "Ba2Ti7O16", "space_group": "R-3", "property": "spin–orbit splittings at the band edges", "method": {"name": "r²SCAN with spin–orbit coupling", "program": "dft", "known_error": "In our tests on 11 semiconductors with no atom heavier than tellurium, r²SCAN's split-off energies were typically 5% under the measured ones (in Carrier and Wei, arXiv:cond-mat/0403409), while its gaps are usually too narrow, and its spin splittings have had only one test against measurement (Sakano et al., arXiv:1205.3005)."}, "notes": ["The bands, and so the gap, were made self-consistent with spin–orbit coupling, with no atom moved.", "The crystal has an inversion, which with time reversal keeps every level twofold, so no band's spins are split.", "Coordinates of k are in the reciprocal axes of the conventional cell.", "The remaining notes are on the crystal's structure and ground state.", "The gap in r²SCAN is typically 20 to 30% too narrow, by our tests."], "values": {"r²SCAN_gap_without_the_coupling_eV": 2.86, "r²SCAN_gap_with_the_coupling_eV": 2.85, "valence_top_at": "Γ", "conduction_bottom_at": "near k = (0.6, −0.31, 0.67)", "valence_spin_splitting_meV": 0, "valence_spin_splitting_coefficient_α_eV_Å": 0, "conduction_spin_splitting_meV": 0, "conduction_spin_splitting_coefficient_α_eV_Å": 0}, "structure": {"cell": {"a": 6.168, "c": 25.366}, "sites": [["Ba", "6c", 0, 0, 0.3337], ["Ti", "3a", 0, 0, 0], ["Ti", "18f", 0.0021, 0.3681, 0.8818], ["O", "6c", 0, 0, 0.2301], ["O", "6c", 0, 0, 0.436], ["O", "18f", 0.0057, 0.2589, 0.9526], ["O", "18f", 0.0161, 0.2803, 0.138]], "relaxed_in": "r²SCAN", "starting_structure": "a guess, made by putting other elements into a known structure and scaling its cell"}, "ground_state": {"method": "r²SCAN", "program": "dft", "energy_above_hull_meV_per_atom": 146, "magnetic_order": "none"}, "notes_on_the_results": {"notes": ["Without the coupling, neither edge is a threefold level that lies clear of the other bands, so no split-off energy is given."]}, "run_times": {"this_property": ["r²SCAN+SOC single point with band energies (25 atoms, 32 k-points, with a search for the band edges over many further k-points): 14 s on 16 vCPUs (AMD EPYC)."]}}